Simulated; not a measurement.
{"formula": "LaFe4Sb12", "space_group": "Im-3", "property": "the thermal expansion, the Grüneisen parameter, and the volume and bulk modulus when warm", "method": {"name": "quasi-harmonic phonons, starting from the crystal as relaxed in r²SCAN", "program": "The DFT code; the learned potential PET-MAD; the learned potential PET-OMat", "settings": {"functional": "PBEsol", "axes": false}, "run_in": "PBEsol", "by_quantity": ["bulk modulus: PBEsol, Reuss's bound at 300 K, on the crystal relaxed again in that", "Grüneisen parameter, linear thermal expansion: PBEsol, quasi-harmonic to first order, at 300 K, on the crystal relaxed again in that", "heat capacity: PBEsol, quasi-harmonic to first order, at constant pressure, with the electrons' part, if any, at 300 K, on the crystal relaxed again in that", "mean linear thermal expansion: PBEsol, quasi-harmonic to first order, on the crystal relaxed again in that"], "in_general": "Phonons at a few wavevectors are calculated with the crystal pulled and pushed, after relaxing it in the chosen functional. Grüneisen's relation gives the expansion, at the volume of 0 K. Further anharmonicity and magnetic disorder are left out. For 50 simple crystals at 300 K, PBEsol and r²SCAN were typically 5–10% off measurement, and one time in ten a quarter off (Adachi, 2009; Corruccini and Gniewek, 1961; others). The DFT code gives the forces and stresses. Our own scripts take the compliance and the phonons by finite differences, and sum over the modes. Learned potentials, on structures that they relaxed, usually guide the choice of wavevectors and swelling.", "caveats": ["Learned potentials only chose its wavevectors and screened its stability.", "Here the full approximation takes each frequency as a straight line in the strain. In our test on seven cubic crystals, a fifth to a third of its rise over the first-order value came from that simplification.", "This first-order formula was chosen here over the full quasi-harmonic one because it matched measured expansions better, and this crystal may have been among those compared."]}, "notes": ["In DFT the crystal is stable at the wavevectors that were calculated, near the volume that zero-point motion gives it, and hasn't been tested elsewhere. The electrons are smeared by 0.25 eV, which can hide an instability that comes from states near the Fermi level. The crystal is stable throughout the zone in the learned potentials PET-MAD and PET-OMat, on structures that the potentials relaxed and DFT didn't. Left out are defects, melting and other changes of phase, and any anharmonicity beyond the modes' shift with strain."], "values": {"mean_linear_thermal_expansion_at_300_K_by_PBEsol_in_10⁻⁶/K": 9.6, "mean_linear_thermal_expansion_from_300_to_1000_K_by_PBEsol_in_10⁻⁶/K": 10.1, "mean_Grüneisen_parameter_at_300_K_by_PBEsol": 1.56, "thermal_pressure_coefficient_at_300_K_by_PBEsol_in_MPa/K": 2.84, "Reuss_bulk_modulus_at_300_K_by_PBEsol_in_GPa": "96.1 (and 100.0 at 0 K without vibrations)", "heat_capacity_at_constant_pressure_at_300_K_by_PBEsol_in_J/(K·mol_of_atoms)": 24.3, "volume_at_300_K_with_vibrations_by_PBEsol_in_Å³_per_atom": "22.02 (and 21.81 without them)", "mean_linear_thermal_expansion_at_300_K_in_the_full_quasi-harmonic_approximation_by_PBEsol_in_10⁻⁶/K": 10.1, "share_of_the_positive_part_of_the_expansion_at_300_K_that_modes_with_a_negative_Grüneisen_parameter_cancel_by_PBEsol_in_%": 0}, "structure": {"cell": {"a": 9.173}, "sites": [["La", "2a", 0, 0, 0], ["Fe", "8c", 0.25, 0.25, 0.25], ["Sb", "24g", 0, 0.1614, 0.3364]], "relaxed_in": "r²SCAN", "starting_structure": "a calculated one from the Materials Project"}, "notes_on_the_results": {"notes": ["Thermal expansion, quasi-harmonic to first order, in the DFT code with PBEsol, after relaxing the crystal again in that method, to 21.81 Å³ per atom. There it has lost its moments, so these are the phonons of another electronic state. The phonons are frozen waves at one special wavevector, in a supercell of 34 atoms, with the crystal pulled and pushed by up to 0.8%. The wavevectors were chosen by the learned potentials PET-MAD and PET-OMat, which give 11.0 and 12.4 × 10⁻⁶/K for the mean coefficient, on structures that the potentials relaxed and DFT didn't. In our tests such a set typically missed a denser one's mean coefficient by 1%, and one time in ten by 4%.", "At 300 K the mean linear coefficient is 9.6 × 10⁻⁶/K. The mean coefficient is 6.5 at 100 K, 8.9 at 200 K, 9.9 at 400 K, 10.0 at 500 K, 10.1 at 700 K, 10.2 at 1000 K and 10.3 at 1300 K, and averages 10.1 from 300 to 1000 K. The modes and the stiffness are kept as at 0 K, so a real crystal's coefficient usually rises further when hot.", "At 300 K the coefficient is the mean Grüneisen parameter, 1.56, times the heat capacity, 1.82 J/(K cm³), over three times the bulk modulus, 98.6 GPa by Reuss's bound, all at the volume that zero-point motion gives at 0 K. The first two multiply to the thermal pressure coefficient, by which the pressure rises at fixed volume: 2.84 MPa/K. The full quasi-harmonic approximation, which lets the crystal soften as it swells, gives 10.1 × 10⁻⁶/K, which is no surer. Here the full approximation takes each frequency as a straight line in the strain. In our test on seven cubic crystals, a fifth to a third of its rise over the first-order value came from that simplification.", "The lowest third of the modes, at 84 cm⁻¹ on average and with 78% of their kinetic energy on Sb, have a Grüneisen parameter of 1.23, and add 2.6 × 10⁻⁶/K to the mean coefficient. For the middle third (142 cm⁻¹, 96% on Sb) those are 1.67 and 3.4, and for the highest (235 cm⁻¹, 62% on Fe) 1.85 and 3.5. In our test, a finer set of wavevectors typically moved such a parameter by under 0.1, but by up to 0.4, and a frequency by up to 6%. No mode at these wavevectors has a negative Grüneisen parameter.", "Zero-point motion changes the static crystal's volume by +0.36%, and warming to 300 K by a further +0.61%, which makes 22.02 Å³ per atom. That takes the bulk modulus from the static crystal's 100.0 GPa to 96.1. The heat capacity at 300 K is 24.0 J/(K·mol of atoms) at constant volume, and 24.3 at constant pressure. Of each, 0.4 is the electrons'.", "The calculated modes' frequencies follow, in cm⁻¹ at the volume of 0 K, with each one's Grüneisen parameter under an even pressure in brackets. At H: 3 × 55 (2.28), 3 × 62 (0.35), 3 × 77 (0.73), 3 × 92 (1.35), 3 × 109 (1.78), 3 × 123 (0.77), 2 × 129 (2.24), 131 (1.96), 3 × 135 (0.91), 3 × 139 (1.88), 2 × 147 (1.94), 151 (2.03), 2 × 156 (1.59), 3 × 158 (1.84), 3 × 166 (1.87), 194 (1.49), 3 × 238 (1.86), 258 (1.59), 3 × 263 (1.98), 3 × 277 (1.96), 2 × 278 (1.78)."], "on_the_method": {"caveats": ["The wavevectors were chosen by the learned potentials PET-MAD and PET-OMat, which give 11.0 and 12.4 × 10⁻⁶/K for the mean coefficient, on structures that the potentials relaxed and DFT didn't. In our tests such a set typically missed a denser one's mean coefficient by 1%, and one time in ten by 4%.", "For the middle third (142 cm⁻¹, 96% on Sb) those are 1.67 and 3.4, and for the highest (235 cm⁻¹, 62% on Fe) 1.85 and 3.5. In our test, a finer set of wavevectors typically moved such a parameter by under 0.1, but by up to 0.4, and a frequency by up to 6%."]}}, "run_times": {"this_calculation": ["PBEsol single point, 11 runs: from 9 s (17 atoms, 5×5×5 k-mesh) to 23 s (34 atoms, 3×3×3 k-mesh, spin-polarised) on 4 vCPUs (AMD EPYC), summing to 2.0 min.", "PBEsol single point, 9 runs (34 atoms): from 9 s (128 k-points) to 99 s (128 k-points, spin-polarised) on 16 vCPUs, summing to 5.3 min.", "PBEsol relaxation (34 atoms, 54 k-points, 5 steps): 12 s on 16 vCPUs (AMD EPYC).", "The learned potential PET-MAD, relaxation, and quasi-harmonic phonons in supercells (17-atom unit cell): 91 s on 4 vCPUs (AMD EPYC).", "The learned potential PET-OMat, relaxation, and quasi-harmonic phonons in supercells (17-atom unit cell): 82 s on 4 vCPUs (AMD EPYC).", "Together these used 1.8 vCPU-hours."]}}